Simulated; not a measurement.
{"step": "Rh(CH2CHCHCH2)(Cp)* → Rh(CH2CHCHCH)(Cp)* + H*", "covered_by": "O*, 16 in the cell, or 10.2 a nm²", "abbreviations": {"Cp": "cyclopentadienyl, C5H5"}, "face": "Rh(111)", "about": "Part of a network of reactions for the thermal atomic layer deposition of Rh on itself. The slab was cut from the crystal at rev-vdW-DF2's lattice (a = 3.811 Å), and is 6.6 Å thick, with its lowest 50% of atoms held. In rev-vdW-DF2's tests of this slab with Cl, CO and an adatom, a finer k-mesh than the energies' moved an energy of adsorption by up to 0.01 eV (0.6%), a wider cell (where the site was the same) by 0.04 eV (2.1%), and more held layers by 0.06 eV (3.0%), where the percentages are of those energies' mean size. The clean slab has no moment in rev-vdW-DF2, but r²SCAN+rVV10 has a magnetic state that is 3 meV an atom lower, which isn't used.", "method": "Plane-wave PAW DFT in our DFT code. rev-vdW-DF2 made the structures and vibrations, from starts that learned potentials proposed, and r²SCAN+rVV10, optB88-vdW and RPBE are single points on those structures. optB88-vdW is close kin to rev-vdW-DF2, so their agreement shows little. RPBE has no dispersion, so it binds large fragments too weakly, to the slab and to each other. A star marks what is adsorbed. Energies are electronic, with no zero-point energy unless they say so. PET-MAD ran with D3 dispersion. The slab is Rh100, with its lowest 50 atoms held, in a cell of 1.57 nm² by 27.5 Å, with a dipole correction. Its k-mesh is 2×2 shifted for structures and 3×3 for energies, which are extrapolated from a Gaussian smearing of 0.2 eV. Each energy had a search for lower electronic states. rev-vdW-DF2's also tested for a magnet, and the other methods have spin only where it found one. In a bond or a structure the slab's atoms are marked (s) and the layer's (l), and z is from the slab's highest atom under the layer alone. Atoms count as bonded within 1.22 times the sum of their covalent radii plus 0.1 Å, and hollows of different stacking aren't told apart. Wavenumbers are with the slab held still, so by the reduced mass the stretch of a bond to one of its atoms is too low, by up to about half where that atom is much the lighter. The layer is held still too, so the stretch of a heavy atom's bond to one of its light atoms can be several times too low. The layer's copies are spectators, and whatever the equation names is added to them. Every structure has that same count, which stay whole on the slab but are arranged anew, and its energy is taken against the layer alone, as its own search arranged it, which needn't be the lowest way. What is added can squeeze the spectators into the rest of a small cell, which can cost more than on a wide face at this coverage. Only a metal atom that is added, bare or in a complex, may bond to spectators, and not if one of its ligands is their like. Any other bond to one counts as another species, and so as another step. Whether such a layer would form, or last at a process's temperature, isn't tested here. Each reactant and product is at its lowest found, in a cell of its own with the whole layer. But Rh(CH2CHCHCH2)(Cp)* was sought by landing the free molecule, so a lower form may lie behind a barrier. A path may pass through such a form, and the values still count from the given one.", "the_layer_alone_in_rev-vdW-DF2": {"copies_by_their_bonds": {"O to 3 Rh": 16}}, "search": "The learned potential PET-MAD began 18 scans and 40 guesses with the bonds half made, tried tops in 112 further arrangements of the spectators, and refined the lowest. DFT tried 3 of its lowest paths, and a lower one may exist. Moves between sites, of the spectators too, are taken to be faster than the step.", "known_errors": ["Against 15 barriers of small molecules on Ru, Rh, Ir and NiAl, derived from measurements (three are those of functionals that match molecular beams, one of them RPBE), the mean absolute error was 0.41 eV (46% of the mean size) in rev-vdW-DF2, 0.50 (55%) in r²SCAN+rVV10, 0.35 (39%) in optB88-vdW and 0.16 (18%) in RPBE. On average rev-vdW-DF2 put the 7 from the gas 0.56 eV (77%) too low, the 5 splittings on the surface 0.29 eV (31%) too low and the 3 recombinations 0.28 eV (22%) too high. In rev-vdW-DF2, 29 differences between them of over 0.2 eV (0.87 on average) were 58% off, and 86% had the right sign. So rev-vdW-DF2 missed our pass mark (0.2 eV and 25%, with differences under 50% off and 85% right in sign). RPBE met it. Trends between faces are barely tested. No measured case had a halogen, a precursor or a large ligand, or was on Mo or a silicide.", "In all 26 whole reactions that were checked against tabulated enthalpies (of metal halides, carbonyls and RuO₄), all four methods put the way from the gaseous precursor to the film too far uphill, by a mean 1.6 to 1.9 eV a molecule (47% to 57% of the mean size). Their spread doesn't show this error, and how it's shared among the steps is unknown.", "That check is of clean faces. Among spectators only two values were checked, water's binding among O on Ru and CO's barrier to burning among O on Rh (with 0.44 of a layer, against the measured 0.5), and the mean absolute error was 0.18 eV (20% of the mean size) in rev-vdW-DF2, 0.33 (37%) in r²SCAN+rVV10, 0.18 (21%) in optB88-vdW and 0.27 (30%) in RPBE. These are too few for a pass.", "A lower arrangement may exist. A fragment that is no step's reactant has seldom had such a start.", "Of 161 random states and tops on covered faces, a search twice as long from another seed found one lower by over 0.1 eV for 29 (18%), by 1.12 eV at most, and only a higher one for 25. It found one for 1 of the 2 that had none.", "In 14 random cases with no spin in the narrower cells, VASP's r²SCAN+rVV10 gave the saddles' heights over their two ends within 0.008 eV of this program's on average (1.0% of their mean size), and 0.04 eV at worst."], "outcome": "The top is a saddle that was converged on DFT's forces, with a negative curvature along its mode. DFT relaxations from its two sides gave the structures before and after it. Those could stop at 0.05 eV/Å, so either may be a shelf and no true minimum.", "top_above_the_reactants_eV": {"covered": {"rev-vdW-DF2": 1.46, "r²SCAN+rVV10": 1.95, "optB88-vdW": 1.42, "RPBE": 0.23, "range": "1.72 eV, 136% of their mean size (0.53 eV without RPBE)"}, "clean": {"rev-vdW-DF2": 0.63, "r²SCAN+rVV10": 0.57, "optB88-vdW": 0.76, "RPBE": 0.95}}, "top_above_the_free_molecule_eV": {"covered": {"rev-vdW-DF2": -0.13, "r²SCAN+rVV10": -0.49, "optB88-vdW": -0.21, "RPBE": 1.59, "range": "2.08 eV, 344% of their mean size (0.36 eV without RPBE)", "signs": "differ, but only by RPBE's"}, "clean": {"rev-vdW-DF2": -2.21, "r²SCAN+rVV10": -2.72, "optB88-vdW": -2.04, "RPBE": 0.38}}, "rise_of_the_top_from_the_clean_face_eV": {"rev-vdW-DF2": 2.08, "r²SCAN+rVV10": 2.23, "optB88-vdW": 1.83, "RPBE": 1.22, "range": "1.01 eV, 55% of their mean size (0.40 eV without RPBE)", "signs": "agree"}, "rates": {"about": "By transition-state theory, at kT/h over the highest in free energy of the top and the two sides, with no tunnelling, diffusion or count of equivalent paths. Where two fragments meet, a constant is per site, and is to be multiplied by both coverages. The adsorbate's atoms vibrate harmonically on a rigid slab, with imaginary modes and those under 50 cm⁻¹ raised to that, which understates the entropy of what is loosely bound. They leave out the layer's own vibrations and the entropy of its arrangements. The products apart have no energy here, so no rise to them is counted.", "°C": [200, 300, 400], "forward": {"rev-vdW-DF2_zero_point_change_to_the_top_eV": -0.18, "rev-vdW-DF2_prefactor_over_the_top_at_300_°C_per_s": "1.7e+14", "log10_rate_constant_per_s": {"rev-vdW-DF2": [0.4, 2.9, 4.7], "r²SCAN+rVV10": [-4.8, -1.4, 1.0], "optB88-vdW": [0.9, 3.3, 5.0], "RPBE": [13.0, 13.1, 13.1], "range": [17.8, 14.5, 12.1], "range_without_RPBE": [5.7, 4.7, 4.0]}}, "from_the_gas": {"about": "Of an ideal gas that is trapped at every collision, and then either leaves or takes this step, on 15 sites a nm². It assumes a free way to where the path begins, which may be a ready hole in the layer, so the real chance may be orders of magnitude lower.", "collisions_per_site_and_s_at_10_Pa": [5400.0, 4900.0, 4500.0], "log10_chance_per_collision_if_the_way_in_is_free": {"rev-vdW-DF2": [-2.1, -2.4, -2.6], "r²SCAN+rVV10": [0.0, -0.1, -0.2], "optB88-vdW": [-1.2, -1.7, -2.0], "RPBE": [-21.0, -18.2, -16.3], "range": [21.0, 18.1, 16.1], "range_without_RPBE": [2.1, 2.3, 2.4]}}}, "in_rev-vdW-DF2": {"apart": {"Rh(CH2CHCHCH2)(Cp)*": "Rh to 3 Rh; C to 1 Rh (×5); Rh to a spectator's O"}, "along_the_path": {"before": {"eV_against_the_top_on_the_structures_mesh": -0.67, "parting_C9–H11_Å": 1.17, "bonded": "C to 1 Rh"}, "top": {"eV_against_the_top_on_the_structures_mesh": 0.0, "parting_C9–H11_Å": 1.68, "bonded": "C to 1 Rh; H to 2 Rh"}, "after": {"eV_against_the_top_on_the_structures_mesh": -0.12, "parting_C9–H11_Å": 2.24, "bonded": "C to 1 Rh; H to 3 Rh"}}, "at_the_top": {"bonds_to_the_slab_Å": {"C9–Rh(s)": [2.05], "H11–Rh(s)": [1.75, 1.92]}, "own_bonds_Å": {"Rh1–C2": 2.17, "Rh1–C5": 2.13, "C2–C5": 1.42, "Rh1–C7": 2.16, "C5–C7": 1.44, "Rh1–C9": 2.28, "C7–C9": 1.42, "Rh1–C12": 2.17, "Rh1–C14": 2.21, "C12–C14": 1.44, "Rh1–C16": 2.26, "C14–C16": 1.43, "Rh1–C18": 2.22, "C16–C18": 1.43, "Rh1–C20": 2.22, "C12–C20": 1.43, "C18–C20": 1.43}, "bader_charge_e": 0.46, "bader_charges_e": {"Rh1": 0.53, "C2": -0.1, "C5": -0.06, "C7": -0.05, "C9": -0.26, "C12": -0.09, "C14": -0.07, "C16": -0.06, "C18": -0.07, "C20": -0.08}, "work_function_eV": {"the_layer_alone": 6.56, "with_it": 4.85}, "wavenumbers_cm-1": "757i 29 39 46 73 84 120 126 180 192 286 318 333 352 367 384 415 464 531 555 567 640 716 747 796 806 809 810 841 878 894 904 913 944 976 987 995 1035 1038 1051 1103 1118 1165 1203 1238 1255 1329 1333 1391 1393 1396 1405 1471 2986 3036 3071 3092 3118 3136 3145 3156 3157 3171", "to_the_nearest_spectators_Å": ["H19–O(l) 2.45", "H19–O(l) 2.49", "H8–O(l) 2.66"], "structure_Å": "Rh1 0.00 0.00 3.84; C2 1.32 1.58 4.55; H3 1.17 2.44 3.90; H4 1.31 1.81 5.62; C5 2.06 0.44 4.13; H6 2.65 -0.16 4.83; C7 1.89 -0.06 2.79; H8 2.38 -1.00 2.51; C9 1.03 0.62 1.90; H10 0.70 1.65 2.11; H11 -0.23 -0.07 1.02; C12 -1.30 -0.27 5.56; H13 -1.17 0.31 6.47; C14 -0.68 -1.54 5.28; H15 0.01 -2.08 5.94; C16 -1.10 -1.96 3.99; H17 -0.80 -2.87 3.46; C18 -1.97 -0.96 3.47; H19 -2.46 -0.98 2.50; C20 -2.13 0.07 4.45; H21 -2.74 0.97 4.35; Rh(s) 1.03 0.32 -0.13; Rh(s) -1.64 0.27 -0.23; O(l) -2.92 1.00 1.12; O(l) -1.65 -2.83 1.05; O(l) 1.03 -2.76 1.05"}}, "notes": ["The two faces' tops are bound in unlike ways, so their difference includes a change of path.", "In RPBE the reactant lies above the free molecule at this structure, so barriers and rates from that state mean little there."], "doubts": ["The barrier to getting through the layer from the gas has no estimate here, and may be what limits this step.", "Some of these results are doubtful; see the notes after them."], "notes_on_the_results": {"doubts": ["Rh(CH2CHCHCH2)(Cp)* has a ring that lies on the surface, and holds its Rh by only one carbon, so it's well on the way to splitting.", "Rh(CH2CHCHCH2)(Cp)* on the clean face has a ring that lies on the slab, and holds its Rh by only one carbon, so it's well on the way to splitting.", "In rev-vdW-DF2 2 of 5 starts of Rh(CH2CHCHCH2)(Cp)* on the clean face didn't stay as they were. The lowest of those became Rh(CH2CHCHCH2)* + (Cp)*, 0.44 eV below the given state, which may be short-lived."]}, "run_times": ["a search for a fragment's layers with the learned potential PET-MAD (133 atoms): 1,316 s on 16 vCPUs (AMD EPYC).", "anneals by molecular dynamics, and relaxations with a learned potential, and not DFT (116 atoms): 147 s on one shared H100.", "relaxations with a learned potential, and not DFT (116 atoms): 1 s on one shared H100.", "rev-vdW-DF2 relaxation of a slab in our DFT code, 4 runs (116 atoms): 80 to 96 s each on 16 vCPUs (AMD EPYC).", "rev-vdW-DF2 single point on a slab in our DFT code, with a search for lower electronic states, 4 runs (116 to 137 atoms): 58 to 2,174 s each on 16 vCPUs (AMD EPYC, Intel Xeon).", "a search for a fragment's poses with the learned potential PET-MAD (121 atoms): 1,165 s on 16 vCPUs (AMD EPYC).", "a search for a step's saddles with the learned potential PET-MAD, 2 runs (121 to 137 atoms): 2,154 to 3,714 s each on 16 vCPUs (AMD EPYC, Intel Xeon).", "a search for a fragment's poses among spectators with the learned potential PET-MAD (137 atoms): 1,156 s on 16 vCPUs (AMD EPYC).", "rev-vdW-DF2 search for a saddle and its ends in our DFT code, with the learned potential PET-MAD choosing the steps (137 atoms): 2,380 s on 16 vCPUs (AMD EPYC).", "r²SCAN+rVV10 single point on a slab in our DFT code, with a search for lower electronic states, 2 runs (116 to 137 atoms): 560 to 828 s each on 16 vCPUs (AMD EPYC, Intel Xeon).", "optB88-vdW single point on a slab in our DFT code, with a search for lower electronic states, 2 runs (116 to 137 atoms): 154 to 192 s each on 16 vCPUs (AMD EPYC).", "RPBE single point on a slab in our DFT code, with a search for lower electronic states, 2 runs (116 to 137 atoms): 140 to 162 s each on 16 vCPUs (AMD EPYC, Intel Xeon).", "rev-vdW-DF2 force constants of an adsorbate by finite differences in our DFT code, 4 runs (137 atoms): 1,290 to 3,351 s each on 16 vCPUs (AMD EPYC, Intel Xeon)."]}